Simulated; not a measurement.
{"conductor": "Rh (fcc)", "boundary": "Σ9 (221)[1-10] symmetric tilt boundary", "disorientation_deg": 38.9, "guest": "Ag", "series": ["The resistance that guests add to the Σ9 (221)[1-10] symmetric tilt boundary of Rh (fcc)", "The resistance that Ag adds to conductors' grain boundaries"], "method": "Landauer transmission at zero bias between two semi-infinite perfect crystals, from plane-wave PAW DFT in our DFT code, in r²SCAN, PBEsol and LAK (the meta-GGA of Lebeda, Aschebrock and Kümmel), all on one structure. The junction's potential comes from a slab of 78 atoms, with about 15 Å or more of each crystal, k-points that span 38 Å or more, a Gaussian smearing of 0.1 eV and no search for lower electronic states. Each crystal's potential comes from a bulk run of its own. The plane waves fade out smoothly around 450 eV in r²SCAN, 360 eV in PBEsol and 570 eV in LAK. The conductance per area, G, is averaged over the electrons' energies at 300 K, with the atoms at rest, and is summed over 711 inequivalent k-points in r²SCAN, which the program refined. With G₁ and G₂ the perfect crystals' ballistic conductances, the specific resistance is 1/G − (1/G₁ + 1/G₂)/2, a formula that takes the arriving electrons' directions to be randomised. 1 fΩ m² is 10⁻¹⁵ Ω m². Those sizes and methods are of the cell with 4.62 guests per nm². The clean boundary has the same cutoffs, in its own repeat.", "structure_found_by": "The clean boundary is flat, ordered and at 0 K. 1,850 trials on interatomic potentials, ranked by the learned potential PET-MAD, proposed its forms. r²SCAN relaxed the best in a periodic bicrystal, whose boundaries are about 12 Å apart, and this is the lowest that ended soundly, or the simplest that ties with it. It was then set between two perfect crystals at r²SCAN's lattice, which were held at the offset of that bicrystal's grains, and r²SCAN relaxed the 19 Å between them again, in a slab with about 7 Å or more of each. At 1.15 guests per nm², a learned potential proposed the guest's sites, r²SCAN relaxed 6 of them, and the lowest sound one was taken. Each denser cell starts from that site in a smaller repeat, with no new search, so it needn't be the lowest form at its coverage, and whether it would form wasn't calculated. Every cell was relaxed as a bicrystal with guests at one of its two boundaries, whose grains could part and slide, and then between perfect crystals as the clean one was. The guests are an ordered array, and not a random one. The dilute guest had no moment over 0.1 μB, so no cell has spin.", "tests": "On 15 ordered grain boundaries in 11 conductors, 25 Å of each crystal in the slab changed the resistance by at most 0.5%. Relaxing a region about 10 Å thicker around each of those boundaries changed its resistance by at most 2%. As a second code, SIESTA with TBtrans repeated 200 of our smaller ordered boundaries in PBEsol, on the same structures and by the same formula. Of those, 95 had a guest, and 183 were drawn at random. It gave no result on 2 more. Our DFT code's whole resistance differed from SIESTA's by a median 1.3%, and by at most 20%. In seven null tests, in which the guest was the host's own atom in a shaken supercell, the resistance came within 1.5% of the clean boundary's, and our margin for a real change is twice that. Without the refined run, what the guests add in the main method moved by a median 0.2% of the clean boundary's resistance, and by at most 3%, in 51 cells of 19 cases. A null test at copper's coherent twin was then 3.6% off, so without that run the margin is 7% at a boundary that reflects under a tenth.", "lab_check": "We found no usable measurement of what a known amount of an impurity adds to a boundary's resistance. On elemental metals' clean boundaries this method missed its lab check, as in earlier studies, since real polycrystals resisted up to several times as much.", "the_dilute_site": {"about": "In r²SCAN, PBEsol and RPBE, on r²SCAN's structures, scaled to each method's lattice, at a fixed length and at 0 K. A negative energy favours the boundary over the guest's lowest site in the bulk. In 20 tests, twice the area moved such an energy by about 0.04 eV on average (3 to 6% of the mean size), and by 0.2 eV at most. The lab check above isn't of these energies.", "sort": "in place of Rh", "distance_from_the_boundary's_plane_A": 1.64, "segregation_energy_eV": {"r²SCAN": -0.35, "PBEsol": -0.33, "RPBE": -0.32}}, "by_coverage": [{"guests_per_nm2": 1.15, "guests'_spacing_along_their_rows_and_between_those_A": [9.7, 9.0], "doubts": ["Some of these results are doubtful; see the notes after them."], "results": {"r²SCAN": {"specific_resistance_fOhm_m2": 0.429, "conductance_per_fOhm_m2": 1.146, "perfect_crystal's_ballistic_conductance_per_fOhm_m2": 2.26, "percent_of_channels_reflected": 49.2, "program's_estimate_of_the_k_sum's_error_in_the_conductance_percent": 0.8}, "PBEsol": {"specific_resistance_fOhm_m2": 0.431, "conductance_per_fOhm_m2": 1.141, "perfect_crystal's_ballistic_conductance_per_fOhm_m2": 2.24, "percent_of_channels_reflected": 49.1, "program's_estimate_of_the_k_sum's_error_in_the_conductance_percent": 0.8}, "LAK": {"specific_resistance_fOhm_m2": 0.425, "conductance_per_fOhm_m2": 1.156, "perfect_crystal's_ballistic_conductance_per_fOhm_m2": 2.27, "percent_of_channels_reflected": 49.2, "program's_estimate_of_the_k_sum's_error_in_the_conductance_percent": 0.9}}, "clean_boundary's_specific_resistance_fOhm_m2": {"r²SCAN": 0.404, "PBEsol": 0.407, "LAK": 0.397}, "added_resistance_fOhm_m2": {"r²SCAN": 0.025, "PBEsol": 0.023, "LAK": 0.029}, "added_as_percent_of_the_clean": {"r²SCAN": 6, "PBEsol": 6, "LAK": 7}, "agreement": "All 3 methods with a value have it raise the resistance, by 6% to 7%.", "in_r²SCAN": {"guest's_neighbours_within_1.25_times_its_shortest_bonds_A": {"Rh": [2.69, 2.69, 2.69, 2.69, 2.74, 2.74, 2.78, 2.82, 2.82, 2.83, 2.83, 3.15]}, "widening_over_the_clean_boundary_A": 0.03, "grains'_slide_from_the_start_A": 0.06, "largest_change_in_a_distance_under_3.5_A_from_the_start_A": 0.05, "guest's_Bader_charge_e": 0.05}, "notes_on_the_results": {"doubts": ["In r²SCAN and PBEsol and LAK this cell or the clean one lacks the second, refined self-consistent run, so their difference is less sure."]}}, {"guests_per_nm2": 2.31, "guests'_spacing_along_their_rows_and_between_those_A": [5.4, 8.1], "doubts": ["Some of these results are doubtful; see the notes after them."], "results": {"r²SCAN": {"specific_resistance_fOhm_m2": 0.456, "conductance_per_fOhm_m2": 1.112, "perfect_crystal's_ballistic_conductance_per_fOhm_m2": 2.25, "percent_of_channels_reflected": 50.7, "program's_estimate_of_the_k_sum's_error_in_the_conductance_percent": 0.8}, "PBEsol": {"specific_resistance_fOhm_m2": 0.455, "conductance_per_fOhm_m2": 1.11, "perfect_crystal's_ballistic_conductance_per_fOhm_m2": 2.24, "percent_of_channels_reflected": 50.5, "program's_estimate_of_the_k_sum's_error_in_the_conductance_percent": 0.7}, "LAK": {"specific_resistance_fOhm_m2": 0.453, "conductance_per_fOhm_m2": 1.12, "perfect_crystal's_ballistic_conductance_per_fOhm_m2": 2.28, "percent_of_channels_reflected": 50.8, "program's_estimate_of_the_k_sum's_error_in_the_conductance_percent": 0.8}}, "clean_boundary's_specific_resistance_fOhm_m2": {"r²SCAN": 0.404, "PBEsol": 0.407, "LAK": 0.397}, "added_resistance_fOhm_m2": {"r²SCAN": 0.051, "PBEsol": 0.048, "LAK": 0.057}, "added_as_percent_of_the_clean": {"r²SCAN": 13, "PBEsol": 12, "LAK": 14}, "agreement": "All 3 methods with a value have it raise the resistance, by 12% to 14%.", "in_r²SCAN": {"guest's_neighbours_within_1.25_times_its_shortest_bonds_A": {"Rh": [2.69, 2.69, 2.7, 2.7, 2.7, 2.7, 2.81, 2.83, 2.83, 2.85, 2.85, 3.11]}, "widening_over_the_clean_boundary_A": 0.06, "grains'_slide_from_the_start_A": 0.17, "largest_change_in_a_distance_under_3.5_A_from_the_start_A": 0.16, "guest's_Bader_charge_e": 0.07}, "notes_on_the_results": {"doubts": ["In r²SCAN and PBEsol and LAK this cell or the clean one lacks the second, refined self-consistent run, so their difference is less sure."]}}, {"guests_per_nm2": 4.62, "guests'_spacing_along_their_rows_and_between_those_A": [2.7, 8.1], "doubts": ["Some of these results are doubtful; see the notes after them."], "results": {"r²SCAN": {"specific_resistance_fOhm_m2": 0.554, "conductance_per_fOhm_m2": 1.002, "perfect_crystal's_ballistic_conductance_per_fOhm_m2": 2.25, "percent_of_channels_reflected": 55.5, "program's_estimate_of_the_k_sum's_error_in_the_conductance_percent": 0.8}, "PBEsol": {"specific_resistance_fOhm_m2": 0.551, "conductance_per_fOhm_m2": 1.003, "perfect_crystal's_ballistic_conductance_per_fOhm_m2": 2.24, "percent_of_channels_reflected": 55.3, "program's_estimate_of_the_k_sum's_error_in_the_conductance_percent": 0.8}, "LAK": {"specific_resistance_fOhm_m2": 0.551, "conductance_per_fOhm_m2": 1.01, "perfect_crystal's_ballistic_conductance_per_fOhm_m2": 2.28, "percent_of_channels_reflected": 55.6, "program's_estimate_of_the_k_sum's_error_in_the_conductance_percent": 0.8}}, "clean_boundary's_specific_resistance_fOhm_m2": {"r²SCAN": 0.404, "PBEsol": 0.407, "LAK": 0.397}, "added_resistance_fOhm_m2": {"r²SCAN": 0.15, "PBEsol": 0.144, "LAK": 0.154}, "added_as_percent_of_the_clean": {"r²SCAN": 37, "PBEsol": 35, "LAK": 39}, "agreement": "All 3 methods with a value have it raise the resistance, by 35% to 39%.", "in_r²SCAN": {"guest's_neighbours_within_1.25_times_its_shortest_bonds_A": {"Ag": [2.69, 2.69], "Rh": [2.75, 2.75, 2.76, 2.76, 2.85, 2.87, 2.87, 2.9, 2.9, 3.05]}, "widening_over_the_clean_boundary_A": 0.14, "grains'_slide_from_the_start_A": 0.29, "largest_change_in_a_distance_under_3.5_A_from_the_start_A": 0.18, "guest's_Bader_charge_e": 0.07}, "notes_on_the_results": {"doubts": ["In r²SCAN and PBEsol and LAK this cell or the clean one lacks the second, refined self-consistent run, so their difference is less sure."]}}], "the_boundary": {"about": "In r²SCAN, for the clean boundary in the periodic bicrystal. A bond joins atoms within 3.24 Å. An atom is disturbed if its neighbours lie, as a root mean square, over a tenth of the shortest bond from their places in either grain.", "lattice_constants_A": [3.801, 3.801, 3.801], "energy_J_m2": 1.179, "excess_volume_A3_per_A2": 0.27, "repeat's_area_A2": 21.7, "the_boundary's_plane_is": "a glide plane", "disturbed_atoms_per_nm2": 36.9, "net_bonds_missing_per_nm2": 27.7, "shortest_distances_A": {"bicrystal": {"Rh–Rh": 2.49}, "bulk": {"Rh–Rh": 2.69}}}, "structure_at_4.62_guests_per_nm2": {"guest's_place_among_the_atoms_between_counted_from_0": 12, "repeat_in_the_plane_A": [[2.6874, 0.0, 0.0], [0.0, 8.0623, 0.0]], "lower_crystal": {"fills_the_heights_below_A": 2.659, "vectors_A": [[-2.6874, 0.0, 0.0], [0.0, -8.0623, 0.0], [1.3437, 2.2395, 0.6334]], "atoms_A": [["Rh", 2.015, 6.049, 6.142]]}, "atoms_between_A": [["Rh", 0.671, 2.91, 2.98], ["Rh", 2.015, 5.155, 3.611], ["Rh", 0.671, 7.392, 4.24], ["Rh", 2.015, 1.561, 4.886], ["Rh", 0.671, 3.815, 5.497], ["Rh", 2.015, 6.053, 6.15], ["Rh", 0.671, 0.225, 6.773], ["Rh", 2.015, 2.475, 7.392], ["Rh", 0.671, 4.712, 8.035], ["Rh", 2.015, 6.963, 8.677], ["Rh", 0.671, 1.1, 9.298], ["Rh", 2.015, 3.302, 9.874], ["Ag", 0.671, 5.523, 10.767], ["Rh", 2.015, 8.047, 11.264], ["Rh", 0.671, 2.145, 11.844], ["Rh", 2.015, 6.371, 13.02], ["Rh", 0.671, 4.142, 13.49], ["Rh", 2.015, 1.84, 14.12], ["Rh", 0.671, 7.706, 14.812], ["Rh", 2.015, 5.422, 15.437], ["Rh", 0.671, 3.201, 16.05], ["Rh", 2.015, 0.976, 16.678], ["Rh", 0.671, 6.788, 17.325], ["Rh", 2.015, 4.539, 17.961], ["Rh", 0.671, 2.313, 18.589], ["Rh", 2.015, 0.076, 19.222], ["Rh", 0.671, 5.895, 19.845], ["Rh", 2.015, 3.657, 20.492], ["Rh", 0.671, 1.416, 21.116], ["Rh", 2.015, 7.235, 21.755]], "upper_crystal": {"fills_the_heights_above_A": 22.07, "vectors_A": [[2.6874, 0.0, 0.0], [0.0, 8.0623, 0.0], [-1.3437, -2.2395, 0.6334]], "atoms_A": [["Rh", 0.672, 2.314, 18.586]]}}, "run_times": ["r²SCAN relaxation between two leads, in our DFT code (52 atoms): 14 s on one H200.", "r²SCAN relaxation of a bicrystal and its third vector, in our DFT code, 4 runs (76 to 152 atoms): 35 to 313 s each on 32 vCPUs (AMD EPYC, Intel Xeon).", "r²SCAN relaxation between two leads, in our DFT code, 3 runs (52 to 208 atoms): 69 to 306 s each on 32 vCPUs (AMD EPYC, AMD EPYC 9755).", "r²SCAN transmission in our DFT code, 2 runs (78 to 312 atoms): 41 to 393 s each on one H100.", "PBEsol transmission in our DFT code (312 atoms): 359 s on one H100.", "LAK transmission in our DFT code (312 atoms): 392 s on one H100.", "PBEsol transmission in our DFT code, 3 runs (78 to 156 atoms): 758 to 2,934 s each on 32 vCPUs (AMD EPYC, Intel Xeon).", "LAK transmission in our DFT code, 3 runs (78 to 156 atoms): 460 to 2,425 s each on 32 vCPUs (AMD EPYC, Intel Xeon).", "r²SCAN transmission in our DFT code, 2 runs (78 to 156 atoms): 816 to 1,481 s each on 32 vCPUs (AMD EPYC, Intel Xeon).", "r²SCAN relaxation of a bicrystal and its third vector, in our DFT code, 2 runs (38 atoms): 23 to 92 s each on 16 vCPUs (AMD EPYC, Intel Xeon)."]}